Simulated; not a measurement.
{"formula": "Ba4Ag", "space_group": "I4/m", "property": "electric field gradients and quadrupole couplings", "method": {"name": "r²SCAN", "program": "dft", "known_error": "These runs use the DFT code's usual PAW data, as the ground state did."}, "notes": ["The gradients are for atoms at rest. Vzz is the tensor's principal value of largest size. A coupling is the size of eQVzz/h, for the isotope's tabulated quadrupole moment Q (Stone, IAEA, INDC(NDS)-0833, 2021).", "The gradients are those of the magnetic state, whose order, uneven filling of the orbitals or slight distortion can give a site a gradient or an asymmetry that the structure's symmetry forbids. Where it makes a site's atoms differ, the largest is given. An NQR line leaves out the hyperfine field of that order, which would split it."], "caution": "Some of these results are doubtful; see the notes after them.", "structure": {"cell": {"a": 10.997, "c": 4.292}, "sites": [["Ba", "8h", 0.2481, 0.4424, 0], ["Ag", "2a", 0, 0, 0]], "relaxed_in": "r²SCAN", "starting_structure": "a calculated one from the Alexandria database"}, "values": {"sites": {"Ba": {"Vzz_1e21_V_per_m2": -3.46, "asymmetry": 0.81, "Vzz_axis": "at right angles to c", "isotope": "137Ba", "quadrupole_coupling_size_MHz": 19.8, "highest_NQR_line_MHz": 10.9}, "Ag": {"Vzz_1e21_V_per_m2": -1.08, "asymmetry": 0.0}}}, "ground_state": {"method": "r²SCAN", "program": "dft", "energy_above_hull_meV_per_atom": null, "magnetic_order": "antiferromagnetic"}, "notes_on_the_results": {"notes": ["At Ag, a coarser mesh of k-points may change the gradient by up to a quarter, or by 0.04 × 10²¹ V/m² where it is small.", "Where the asymmetry is near 1, Vzz's sign and axis say little.", "The remaining notes are on the crystal's structure and ground state.", "Only some starts reach its moments, and DFT often gives such a metal moments that the real one lacks, so this one's may not be real.", "We don't give the energy above the hull, which is in doubt."]}, "run_times": {"this_property": ["r²SCAN single point with electric field gradients (10 atoms, 768 k-points, spin-polarised): 2.8 min on 16 vCPUs (Intel Xeon).", "r²SCAN single point with electric field gradients on a coarser k-mesh as a check (10 atoms, 352 k-points, spin-polarised): 4.3 min on 4 vCPUs (Intel Xeon).", "Together these used 63 vCPU-minutes."]}}